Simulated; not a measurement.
{"material": "amorphous Ta₈₀Al₁₂Nb₈ oxide", "nominal_atomic_percent": {"Al": 3.55, "Nb": 2.37, "O": 70.41, "Ta": 23.67}, "how_its_cells_were_made": "The learned potential PET-MAD-S 1.6 cooled 6 melts of about 101 atoms (starting temperature 3900 to 4500 K) at 86 to 98 K/ps, with its pressure corrected to DFT's, to 45% of their starting temperature, and then to 300 K in a few ps. VASP, in r²SCAN+rVV10 without spin, then relaxed each glass's atoms and volume at 0 K. Springs kept the hot anions from pairing. So fast a quench leaves more disorder than a real glass has, and the composition may really crystallise or unmix.", "cell": "Number 4 of 6. One cell's values scatter about the glass's.", "atoms_in_the_cell": {"Al": 3, "Nb": 3, "O": 72, "Ta": 24}, "structure": {"method": "A learned potential's quench, last relaxed in r²SCAN+rVV10 by our DFT code.", "cubic_cell_side_angstrom": 11.252, "positions_angstrom": {"Al": [[4.56, 4.81, 5.59], [1.76, 2.79, 5.55], [6.11, 8.45, 6.82]], "Nb": [[9.63, 0.07, 9.52], [5.43, 6.83, 2.94], [11.01, 8.33, 9.16]], "O": [[6.67, 4.21, 0.47], [2.12, 6.33, 0.69], [1.17, 10.83, 3.21], [9.86, 6.17, 1.93], [10.91, 6.57, 5.68], [5.92, 9.84, 5.78], [8.46, 0.16, 8.1], [7.5, 1.47, 1.52], [1.71, 8.35, 8.84], [4.47, 5.78, 4.16], [2.58, 0.47, 9.61], [1.45, 2.92, 10.49], [1.6, 5.3, 7.62], [6.23, 4.17, 5.65], [7.5, 6.38, 8.86], [5.82, 1.02, 8.13], [9.04, 4.6, 10.53], [9.77, 0.16, 2.43], [4.8, 10.5, 9.99], [11.06, 1.46, 9.34], [8.96, 5.01, 6.82], [2.41, 10.22, 6.74], [5.61, 7.8, 10.31], [10.61, 8.34, 3.36], [3.85, 10.6, 3.65], [7.06, 9.55, 11.13], [10.82, 4.02, 8.55], [5.84, 8.4, 3.71], [5.72, 10.31, 1.69], [3.15, 9.49, 0.55], [5.32, 1.85, 10.82], [1.23, 1.42, 6.56], [8.91, 9.22, 1.63], [1.75, 3.94, 2.04], [8.79, 2.19, 9.55], [10.63, 6.95, 8.12], [2.33, 1.98, 4.1], [0.12, 10.54, 10.55], [4.66, 5.39, 7.32], [9.11, 3.96, 1.81], [10.99, 10.27, 7.99], [4.0, 3.91, 0.89], [6.8, 3.71, 8.29], [3.17, 5.06, 9.87], [0.13, 4.65, 0.3], [5.79, 1.07, 4.62], [8.76, 0.05, 11.11], [6.04, 3.37, 3.06], [7.51, 10.6, 3.37], [3.65, 2.66, 8.55], [6.99, 6.13, 2.28], [3.19, 3.75, 6.03], [10.43, 0.09, 5.18], [10.5, 2.05, 0.54], [4.5, 8.26, 7.54], [4.48, 7.57, 1.48], [10.91, 7.41, 10.75], [0.49, 9.31, 5.28], [8.48, 2.34, 3.85], [1.92, 0.92, 1.17], [2.23, 7.37, 5.88], [4.4, 1.5, 2.1], [9.25, 9.15, 9.57], [8.41, 7.13, 0.09], [0.66, 5.85, 3.43], [7.85, 2.17, 6.33], [10.89, 2.86, 3.12], [0.36, 3.87, 5.73], [0.62, 8.69, 1.31], [7.06, 8.96, 8.18], [6.68, 6.88, 6.29], [2.33, 7.94, 3.3]], "Ta": [[5.51, 2.87, 1.29], [5.04, 9.28, 0.11], [2.74, 8.48, 7.28], [10.77, 10.29, 3.65], [8.16, 5.3, 0.79], [7.49, 1.93, 8.11], [9.38, 2.03, 2.17], [10.99, 5.11, 6.95], [10.11, 7.87, 1.22], [0.8, 7.45, 4.51], [7.67, 10.71, 1.41], [11.22, 4.52, 2.29], [2.24, 4.42, 0.23], [6.85, 2.58, 4.66], [2.84, 0.76, 2.86], [0.59, 10.94, 6.48], [2.37, 8.01, 1.45], [7.46, 8.12, 9.74], [7.21, 5.35, 7.3], [3.22, 4.47, 8.11], [5.74, 10.4, 4.05], [1.15, 0.85, 10.71], [10.42, 3.32, 10.21], [4.44, 1.1, 9.41]]}}, "density": {"method": "The volume that VASP's r²SCAN+rVV10 gave after the learned potential's quench.", "known_error": "It was 4% from the measured density (root mean square) in 45 oxide glasses and dense films.", "g_per_cm3": 6.82}, "thermal_conductivity": {"method": "Calculated by the harmonic theory of Allen and Feldman, in r²SCAN+rVV10 without spin, by our plane-wave PAW DFT code. That relaxed the cell's atoms again at its volume, to 0.003 eV/Å, and found its force constants by perturbation theory, at 500 eV and Γ. They were interpolated to 4×4×4 wavevectors, with the long-ranged forces of the Born charges. A mode's diffusivity sums its couplings to the others by the heat flux, and we gave that sum's delta function a Gaussian's standard deviation of 1.1 meV, which is four spacings of the lower half of the modes. The modes have Bose–Einstein statistics, and the structure is frozen at every temperature. Anharmonicity, the long free paths of sound waves, any electrons' heat and a film's interfaces are left out.", "known_error": "It usually reads low, and it failed its check on films. For about 55 bulk oxide glasses at room temperature, it gave a median 0.8 of the measured value, and 0.65 to 1.1 for eight in ten. About a quarter of those were measured as diffusivities, which we multiplied by our own heat capacities. For 19 oxide and nitride films the median was 0.8 too, but that range was 0.5 to 1.6, and it predicted the changes between one laboratory's films no better than assuming none. In–Zn and In–Ga–Zn oxides read 0.45 to 0.75, and no oxide of Hf or Zr could be checked. Other temperatures are nearly unchecked, and the cold values can be much lower still, as Si₃N₄'s was at 100 K.", "at_300_k_w_per_m_k": 0.665, "along_x_y_and_z_at_300_k_w_per_m_k": [0.647, 0.681, 0.667], "by_temperature_w_per_m_k": {"100 K": 0.351, "150 K": 0.471, "200 K": 0.555, "250 K": 0.618, "300 K": 0.665, "400 K": 0.728, "500 K": 0.766, "600 K": 0.79}}, "dielectric_response": {"method": "Perturbation theory in r²SCAN+rVV10 by our DFT code, on a shifted 2×2×2 mesh, with the ions' part from the harmonic modes at Γ. One soft mode can dominate that part in a cell.", "known_error": "These weren't themselves checked against measurements. In 356 oxide cells both constants were a median 2% above those of a method in VASP, whose static constant erred by about 25% against measured oxides. That one was 1.6 to 1.8 times too high for five of nine films with much La or Zr, and only 0.4 to 0.6 of the four highest measured constants, those of Nb₂O₅, SrTa₂O₆, LaLuO₃ and a bismuth borate.", "electronic_dielectric_constant": 4.12, "static_dielectric_constant": 19.9, "mean_born_charges_e": {"Al": 3.45, "Nb": 5.31, "O": -2.41, "Ta": 6.15}}, "run_times": ["r²SCAN+rVV10 relaxation, perturbation theory with a field and Allen–Feldman sums in our DFT code (102 atoms): 717 s on 16 vCPUs (AMD EPYC)."]}